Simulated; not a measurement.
{"formula": "MgAlIO6", "space_group": "P-31c", "property": "effective masses", "method": {"name": "r²SCAN without spin–orbit coupling or phonons, as the bare bands' conductivity masses, averaged over each edge's carriers at 300 K", "program": "The DFT code and BoltzTraP2 26.3.1", "known_error": "We have no test on bands as narrow as its holes', whose masses depend strongly on the functional, and whose real carriers often hop as small polarons, while in our tests the electrons' masses of 12 semiconductors were 8% off HSE06's."}, "notes": ["A carrier's mass is the harmonic mean over directions.", "The distance to the next band is the least at one k-point, among the states within 0.1 eV of the edge.", "Coordinates of k are in the reciprocal axes of the conventional cell.", "The remaining notes are on the crystal's structure and ground state.", "The gap in r²SCAN is typically 20 to 30% too narrow, by our tests."], "caution": "Some of these results are doubtful; see the notes after them.", "structure": {"cell": {"a": 4.92, "c": 9.071}, "sites": [["Mg", "2b", 0, 0, 0], ["Al", "2c", "1/3", "2/3", 0.25], ["I", "2d", "2/3", "1/3", 0.25], ["O", "12i", 0.0036, 0.3598, 0.6364]], "relaxed_in": "r²SCAN", "starting_structure": "a calculated one from the Alexandria database"}, "values": {"electron_mass_mₑ": 0.61, "electron_masses_by_direction_mₑ": {"in the ab plane": 0.55, "along c": 0.79}, "electron_density_of_states_mass_mₑ": 0.59, "effective_density_of_conduction_states_at_300_K_per_cm3": 1.1e+19, "conduction_bottom_at": "Γ", "distance_to_the_next_conduction_band_eV": 0.52, "hole_mass_mₑ": 7.4, "hole_masses_by_direction_mₑ": {"in the ab plane": 14, "along c": 3.8}, "hole_density_of_states_mass_mₑ": 23, "effective_density_of_valence_states_at_300_K_per_cm3": 2.7e+21, "valence_top_at": "near k = (0.61, −0.31, 0.4)", "distance_to_the_next_valence_band_eV": 0.0}, "ground_state": {"method": "r²SCAN", "program": "dft", "energy_above_hull_meV_per_atom": 0, "magnetic_order": "none"}, "notes_on_the_results": {"notes": ["HSE06 puts the valence top near k = (0.35, 0, 0), so the holes' masses may differ from these."]}, "run_times": {"this_property": ["r²SCAN single point with band energies, 2 runs (18 atoms, 75 k-points): 8 s (bands at 1 k-point) and 12 s (bands at 44 k-points) on 4 vCPUs (Intel Xeon).", "r²SCAN single point with band energies, 4 runs (18 atoms, 75 k-points): from 10 s (bands at 267 k-points) to 22 s (bands at 320 k-points) on 16 vCPUs (Intel Xeon), summing to 66 s.", "BoltzTraP2, band interpolation and Boltzmann transport (18 atoms, 8 bands, 546 irreducible k-points): 7 s on 4 vCPUs (Intel Xeon).", "Together these used 19 vCPU-minutes."]}}